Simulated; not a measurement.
{"formula": "MgH2P2O6·4H2O", "space_group": "P-1", "property": "orbital make-up of the electronic states", "method": {"name": "r²SCAN+rVV10, with Löwdin's projections of the states", "program": "our DFT code", "known_error": "In our tests on 61 crystals, our DFT code and VASP agreed within 0.05 eV on a centre and 1 point on a share nine times in ten, but another choice of orbitals often changes a share by 10 to 60% of itself, and typically moves a centre by 0.1 eV, or by 0.3 for an early metal's d and 0.7 for a metal's p."}, "notes": ["Our DFT code projects the states on free atoms' orbitals, made orthogonal by Löwdin's method, and our own script averages over energy, so counts and shares are approximate.", "A shell's centre is the mean energy of the middle 80% of its filled states, over all its element's atoms, and its marks are the means around their 10% and 90% points. Its count includes its share of the bonds, so a formally empty shell has one too.", "What a shell has below the lowest energy that is counted, as in the 2s bands of N, O and F, is left out, so its count can be short.", "Energies are from the valence-band top, and states are counted down to −12 eV. A shell may have gaps between its marks, so its centre is a mean and needn't be a level. Weight in a distant band can pull a mark far out, and the centre too.", "The shares of the highest filled and the lowest empty state are means over any states that are degenerate with them. Those within 0.3 eV can differ, since a flatter band nearby can outweigh that state.", "The remaining notes are on the crystal's structure and ground state.", "The gap in r²SCAN+rVV10 is typically 20 to 30% too narrow, by our tests."], "caution": "Some of these results are doubtful; see the notes after them.", "values": {"filled_shells": {"H 1s": {"electrons_per_atom": 0.4, "centre_eV": -6.98, "lower_mark_eV": -8.7, "upper_mark_eV": -4.1}, "P 3p": {"electrons_per_atom": 1.5, "centre_eV": -5.36, "lower_mark_eV": -8.8, "upper_mark_eV": -1.7}, "O 2p": {"electrons_per_atom": 5.1, "centre_eV": -3.31, "lower_mark_eV": -7.5, "upper_mark_eV": -0.9}}, "shares_within_0.3_eV_of_the_valence_band_top_percent": {"O 2p": 75, "P 3p": 9, "H 1s": 1, "the rest": 15}, "shares_within_0.3_eV_of_the_conduction_band_bottom_percent": {"H 1s": 34, "P 3p": 15, "O 2p": 9, "the rest": 42}, "shares_of_the_highest_filled_state_percent": {"O 2p": 76, "P 3p": 9, "H 1s": 1, "the rest": 14}, "shares_of_the_lowest_empty_state_percent": {"H 1s": 43, "P 3p": 5, "O 2p": 4, "the rest": 48}}, "structure": {"cell": {"a": 5.077, "b": 6.478, "c": 7.066, "alpha": 112.04, "beta": 98.59, "gamma": 98.15}, "sites": [["Mg", "1a", 0, 0, 0], ["H", "2i", 0.2303, 0.3314, 0.8964], ["H", "2i", 0.2431, 0.4455, 0.1408], ["H", "2i", 0.3136, 0.8692, 0.261], ["H", "2i", 0.372, 0.2892, 0.5696], ["H", "2i", 0.5178, 0.0316, 0.2027], ["P", "2i", 0.0612, 0.6728, 0.5095], ["O", "2i", 0.1381, 0.8358, 0.7358], ["O", "2i", 0.1983, 0.2881, 0.6182], ["O", "2i", 0.2272, 0.3018, 0.021], ["O", "2i", 0.2799, 0.6751, 0.3857], ["O", "2i", 0.3249, 0.9709, 0.1886]], "relaxed_in": "r²SCAN+rVV10", "starting_structure": "a measured one from the Crystallography Open Database"}, "ground_state": {"method": "r²SCAN+rVV10", "program": "our DFT code", "energy_above_hull_meV_per_atom": 37, "magnetic_order": "none"}, "notes_on_the_results": {"notes": ["The rest of the states lies in shells that aren't named, such as most elements' outer s, or in no orbital, as between the atoms. At the conduction-band bottom it is so large that the named shells are a poor description. Most metals' empty p shells aren't projected on, so their neighbours' counts and shares take in part of that weight."]}, "run_times": {"this_property": ["Our DFT code, r²SCAN+rVV10 single point with density of states (23 atoms, 100 k-points, 1,080-point k-mesh for the density of states): 42 s on 16 vCPUs (AMD EPYC)."]}}